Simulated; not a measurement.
{"formula": "Y5Sn", "space_group": "Cmmm", "property": "relaxed structure and formation energy", "method": {"name": "r²SCAN", "program": "dft", "known_error": "On alloys and other crystals with few anions or none in our tests, it missed measured formation enthalpies by 0.05 eV per atom and volumes by 1.5% on average. Its competing phases and elements may have used any of our builds. Put on one zero, their energies agreed within 0.13 meV per atom in nine of ten, but about one magnetic run in fifty ended in another state."}, "notes": ["A learned potential took the relaxation's first steps, and DFT finished it. No distortion of lower symmetry was looked for, except any that an order of spins or orbitals brings, so the crystal may be unstable against one.", "The values with spin–orbit coupling rest on a further run, with no atom moved and the spins started along c. All the others leave it out.", "The hull is built from a list of measured and predicted phases of these elements, in the same method. Most of those were relaxed by a learned potential and then loosely by DFT, which in a few left the potential's cell as it was.", "In our tests the cohesive energies of 22 transition metals missed by 0.4 eV per atom on average, and a compound carries its elements' errors in proportion.", "The states at the Fermi level are averaged over about 0.1 eV.", "A label such as Y1 counts that element's sites, in the structure's order.", "The formation energy is relative to hcp Y (ferromagnetic in r²SCAN, unlike the real metal; the moments lower that metal by about 40 meV per Y atom) and grey Sn.", "Our list of phases has no other structure of this formula, so none was compared.", "r²SCAN puts grey tin, the reference for Sn, about 0.1 eV per atom too far below white tin, the metal (against the real difference in Mehl et al., arXiv:2010.07168). So a metal's formation energy can be about 0.1 eV too high for each Sn atom, as our fit to measured intermetallics also finds, with a wide scatter. That changes its energy above the hull only where elemental Sn is a competing phase."], "caution": "Some of these results are doubtful; see the notes after them.", "values": {"formation_energy_eV_per_atom": -0.271, "energy_above_hull_meV_per_atom": 114, "cohesive_energy_eV_per_atom": 4.25, "band_gap_eV": 0.0, "states_at_fermi_level_per_eV_per_atom": 0.97, "unenhanced_sommerfeld_coefficient_mJ_per_K2_per_mol_of_atoms": 2.28, "density_g_per_cm3": 5.14, "volume_Å3_per_atom": 30.32, "magnetic_order": "antiferromagnetic", "kind_of_order_is_decided_in_this_method": false, "net_moment_μB_per_formula_unit": 0.0, "formation_energy_with_spin_orbit_eV_per_atom": -0.271, "band_gap_with_spin_orbit_eV": 0.0, "states_at_fermi_level_with_spin_orbit_per_eV_per_atom": 0.97, "dimensions_of_bonding": 3, "is_polar": false, "nearest_neighbours_Å": {"Y–Sn": 3.43, "Y–Y": 3.44}, "neighbours": {"Y1": "8 Y (4 at 3.44 and 4 at 3.50 Å) and 4 Sn at 3.45 Å [cuboctahedron]", "Y2": "10 Y at 3.45 to 3.65 Å and 2 Sn at 3.51 Å [cuboctahedron]", "Y3": "2 Sn at 3.43 Å and 10 Y at 3.44 to 3.72 Å", "Sn": "12 Y (4 at 3.43, 4 at 3.45 and 4 at 3.51 Å) [cuboctahedron]"}, "lowest_mixture_of_other_formulas": [{"formula": "Y", "share_of_atoms": 0.556}, {"formula": "Y5Sn3", "space_group": "P6_3/mcm", "share_of_atoms": 0.444, "formation_energy_eV_per_atom": -0.866, "structure_is_from": "the Materials Project"}], "energy_above_that_mixture_meV_per_atom": 114}, "structure": {"cell": {"a": 4.865, "b": 15.28, "c": 4.894}, "sites": [["Y", "2a", 0, 0, 0], ["Y", "4i", 0, 0.335, 0], ["Y", "4j", 0, 0.1578, 0.5], ["Sn", "2c", 0.5, 0, 0.5]], "relaxed_in": "r²SCAN", "before_relaxation": {"source": "a calculated one from the Alexandria database", "space_group": "Cmmm", "cell": {"a": 4.857, "b": 15.036, "c": 4.895}, "sites": [["Y", "2a", 0, 0, 0], ["Y", "4i", 0, 0.3329, 0], ["Y", "4j", 0, 0.1606, 0.5], ["Sn", "2c", 0.5, 0, 0.5]]}}, "notes_on_the_results": {"notes": ["The magnetic order is undecided, since the lowest states are too close to rank with confidence. DFT often gives a metal weak moments that the real one lacks, so this one's may not be real."]}, "run_times": {"relaxation_and_ground_state": ["The learned potential PET-MAD, first guess at the structure, which DFT may not use (6 atoms): 25 s on 4 vCPUs (AMD EPYC).", "r²SCAN single point, 8 runs (6 atoms): from 9 s (240 k-points, light settings) to 55 s (480 k-points, spin-polarised) on 4 vCPUs (AMD EPYC), summing to 3.0 min.", "r²SCAN single point, 6 runs (spin-polarised): from 15 s (12 atoms, 120 k-points, light settings) to 49 s (24 atoms, 80 k-points, light settings) on 16 vCPUs (AMD EPYC), summing to 2.4 min.", "r²SCAN relaxation, 2 runs (spin-polarised): 26 s (6 atoms, 216 k-points, 9 steps) and 62 s (12 atoms, 112 k-points, 5 steps) on 16 vCPUs.", "r²SCAN single point (12 atoms, 135 k-points, spin-polarised, light settings): 28 s on 16 vCPUs (AMD EPYC).", "r²SCAN single point with band energies (12 atoms, 240 k-points, bands at 142 k-points, spin-polarised): 38 s on 16 vCPUs (AMD EPYC).", "r²SCAN single point with density of states (12 atoms, 50 k-points, 400-point k-mesh for the density of states, spin-polarised): 23 s on 16 vCPUs (AMD EPYC).", "r²SCAN+SOC single point with density of states (12 atoms, 50 k-points, 400-point k-mesh for the density of states): 59 s on 16 vCPUs (AMD EPYC).", "Together these used 1.9 vCPU-hours."]}}